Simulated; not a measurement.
{"formula": "Ba2SnGe", "space_group": "P2_1/m", "property": "Mössbauer parameters", "of": {"nucleus": "119Sn"}, "method": {"name": "r²SCAN", "program": "dft", "known_error": "In our tests its isomer shifts missed 27 measured ones by 0.12 mm/s on average, and its splittings were typically a quarter off, and too large for tin(II)."}, "notes": ["The parameters are for atoms at rest. Velocities are for the γ ray of 23.87 keV. The splitting has the sign of eQVzz, for the excited level's tabulated quadrupole moment Q of −132 mb (Stone, IAEA, INDC(NDS)-0833, 2021).", "The isomer shift is against CaSnO₃ or SnO₂, from the density at the nucleus by a straight line that is fitted to the measured shifts of 27 sites. How well it ranks similar crystals hasn't been tested.", "Spin–orbit coupling is left out, which can move the gradients at and beside Sn. In our tests it moved some heavy elements' by next to nothing, and Bi's in Bi₂Se₃ by over half."], "values": {"sites": {"Sn": {"isomer_shift_mm_per_s": 2.0, "quadrupole_splitting_mm_per_s": 1.87, "Vzz_1e21_V_per_m2": -20.7, "asymmetry": 0.74, "Vzz_axis": "at 90° to its shortest bond (to Ge)"}}}, "structure": {"cell": {"a": 6.718, "b": 4.509, "c": 9.999, "beta": 105.08}, "sites": [["Ba", "2e", 0.1953, 0.25, 0.427], ["Ba", "2e", 0.7124, 0.25, 0.937], ["Sn", "2e", 0.6455, 0.25, 0.2833], ["Ge", "2e", 0.1485, 0.25, 0.7858]], "relaxed_in": "r²SCAN", "starting_structure": "a calculated one from the Alexandria database"}, "ground_state": {"method": "r²SCAN", "program": "dft", "energy_above_hull_meV_per_atom": 14, "magnetic_order": "none"}, "notes_on_the_results": {"notes": ["By Löwdin's projections, Sn's valence shell holds 1.37 s and 2.86 p electrons, of which the p orbital along the axis of Vzz holds 1.15 electrons, and the two across it 0.86 each on average. These counts move charge from anions to cations, so they compare only between sites with like neighbours, and to about 0.03 electron. In our tests such counts followed large changes of a gradient, but not always those of about 10%. In a few test crystals an s electron was worth about +3.6 mm/s of shift, and a p electron −0.4."]}, "run_times": {"this_property": ["r²SCAN single point with electric field gradients, 2 runs (8 atoms): 19 s (630 k-points) and 37 s (1,386 k-points) on 16 vCPUs (AMD EPYC).", "r²SCAN single point (8 atoms, 288 k-points): 12 s on 16 vCPUs (AMD EPYC).", "Together these used 18 vCPU-minutes."]}}